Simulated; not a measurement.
{"formula": "Ra2ScO3F", "space_group": "I4mm", "property": "Bader charges", "method": {"name": "r²SCAN, with Bader's analysis of the density", "program": "our DFT code", "known_error": "In our tests on over 100 crystals, our DFT code's and VASP's mean charges of an element differed by 0.01 e in the median, and by about 0.3 e at most, in perchlorates, where our DFT code's match a calculation with all the electrons."}, "notes": ["A Bader charge is not an oxidation state: in a salt it's usually smaller, and in an alloy it also counts how the atoms share the space.", "Our own script averages the atoms' charges, and gives any maximum of the density on a bond between two like atoms of a non-metal or metalloid to those atoms.", "The values leave out spin–orbit coupling.", "The remaining notes are on the crystal's structure and ground state.", "Nearly all the compounds of Ra from which the hull is built are copies of like elements' compounds, so a missing competing phase is likelier than usual.", "The gap in r²SCAN is typically 20 to 30% too narrow, by our tests."], "values": {"mean_charges_e": {"Ra": 1.6, "Sc": 2.03, "O": -1.45, "F": -0.89}, "mean_basin_volumes_Å3": {"Ra": 27.6, "Sc": 8.5, "O": 15.0, "F": 15.1}}, "structure": {"cell": {"a": 4.2, "c": 14.019}, "sites": [["Ra", "2a", 0, 0, 0], ["Ra", "2a", 0, 0, 0.2754], ["Sc", "2a", 0, 0, 0.6268], ["O", "2a", 0, 0, 0.4834], ["O", "4b", 0, 0.5, 0.1454], ["F", "2a", 0, 0, 0.8005]], "relaxed_in": "r²SCAN", "starting_structure": "a calculated one, made by putting other elements into a structure from the Materials Project or the Crystallography Open Database, with its cell estimated from like compounds, by learned potentials and a fit to DFT's volumes"}, "ground_state": {"method": "r²SCAN", "program": "our DFT code", "energy_above_hull_meV_per_atom": 0, "magnetic_order": "none"}, "run_times": {"this_property": ["Our DFT code, r²SCAN single point with Bader charges (7 atoms, 400 k-points): 28 s on 4 vCPUs (Intel Xeon)."]}}